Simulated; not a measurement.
{"formula": "Sr2RhPdN", "space_group": "P4/mmm", "property": "orbital make-up of the electronic states", "method": {"name": "r²SCAN, with Löwdin's projections of the states", "program": "our DFT code", "known_error": "In our tests on 61 crystals, our DFT code and VASP agreed within 0.05 eV on a centre and 1 point on a share nine times in ten, but another choice of orbitals often changes a share by 10 to 60% of itself, and typically moves a centre by 0.1 eV, or by 0.3 for an early metal's d and 0.7 for a metal's p."}, "notes": ["Our DFT code projects the states on free atoms' orbitals, made orthogonal by Löwdin's method, and our own script averages over energy, so counts and shares are approximate.", "A shell's centre is the mean energy of the middle 80% of its filled states, over all its element's atoms, and its marks are the means around their 10% and 90% points. Its count includes its share of the bonds, so a formally empty shell has one too.", "What a shell has below the lowest energy that is counted, as in the 2s bands of N, O and F, is left out, so its count can be short.", "Energies are from the Fermi level, and states are counted down to −12 eV. A shell may have gaps between its marks, so its centre is a mean and needn't be a level. Weight in a distant band can pull a mark far out, and the centre too.", "Densities of states are of both spins, and are converged to about 5%, except beside narrow peaks and in dips. Those at the Fermi level are averaged over about 0.1 eV, so beside a steep edge they take in its tail.", "The rest of the states lies in shells that aren't named, such as most elements' outer s, or in no orbital, as between the atoms. Most metals' empty p shells aren't projected on, so their neighbours' counts and shares take in part of that weight.", "The empty d shell of Sr is projected on for the shares, and not for the counts.", "The d shell of Sr is wide enough to take in part of the neighbours' states, so its weight at the Fermi level can be too high."], "values": {"filled_shells": {"Rh 4d": {"electrons_per_atom": 8.0, "centre_eV": -2.53, "lower_mark_eV": -5.4, "upper_mark_eV": -1.0}, "Pd 4d": {"electrons_per_atom": 9.7, "centre_eV": -1.86, "lower_mark_eV": -2.4, "upper_mark_eV": -1.3}, "N 2p": {"electrons_per_atom": 4.3, "centre_eV": -4.22, "lower_mark_eV": -6.4, "upper_mark_eV": -1.4}}, "states_at_the_fermi_level_per_eV_per_atom": 0.37, "mean_states_per_eV_per_atom_in_ranges_from_the_fermi_level": {"−1.5 to 0 eV": 0.61, "−0.3 to 0 eV": 0.45, "0 to 0.3 eV": 0.29, "0 to 1.5 eV": 0.33}, "shares_at_the_fermi_level_percent": {"Sr 4d": 31, "Rh 4d": 28, "N 2p": 14, "Pd 4d": 9, "the rest": 18}, "states_at_the_fermi_level_per_eV_per_atom_of_its_element": {"Sr 4d": 0.29, "Rh 4d": 0.52, "Pd 4d": 0.18, "N 2p": 0.25}}, "structure": {"cell": {"a": 5.369, "c": 3.745}, "sites": [["Sr", "2e", 0, 0.5, 0.5], ["Rh", "1a", 0, 0, 0], ["Pd", "1c", 0.5, 0.5, 0], ["N", "1b", 0, 0, 0.5]], "relaxed_in": "r²SCAN", "starting_structure": "a calculated one from the Alexandria database"}, "ground_state": {"method": "r²SCAN", "program": "our DFT code", "energy_above_hull_meV_per_atom": 37, "magnetic_order": "none"}, "notes_on_the_results": {"notes": ["Within 1.5 eV of the Fermi level the density of states, per eV and atom and averaged over about 0.1 eV, is highest (1.35) at the lower end of that range. Within 1.5 eV of the Fermi level it is lowest (0.23) at +0.30 eV."]}, "run_times": {"this_property": ["Our DFT code, r²SCAN single point with density of states, 2 runs (5 atoms, 490 k-points, 2,592-point k-mesh for the density of states): 31 to 35 s each on 4 vCPUs (AMD EPYC).", "Of these, the runs added for the analysis of the shells (methods run: r²SCAN) used 2.1 vCPU-minutes.", "Of these, the runs added for the analysis of the Fermi level (methods run: r²SCAN) used 2.3 vCPU-minutes.", "A calculation may also rest on runs that weren't added for it."]}}